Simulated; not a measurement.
{"formula": "SrIrPdIn2", "space_group": "P4/nmm", "property": "electric field gradients and quadrupole couplings", "method": {"name": "r²SCAN", "program": "our DFT code", "known_error": "These runs use's own PAW data, which differ from the ground state's."}, "notes": ["The gradients are for atoms at rest. Vzz is the tensor's principal value of largest size. A coupling is the size of eQVzz/h, for the isotope's tabulated quadrupole moment Q (Stone, IAEA, INDC(NDS)-0833, 2021). A site's number counts its element's sites in the structure's order.", "Spin–orbit coupling is left out, which can move the gradients at and beside Ir and In. In our tests it moved some heavy elements' by next to nothing, and Bi's in Bi₂Se₃ by over half."], "caution": "Some of these results are doubtful; see the notes after them.", "values": {"sites": {"Sr": {"Vzz_1e21_V_per_m2": 2.74, "asymmetry": 0.0, "isotope": "87Sr", "quadrupole_coupling_size_MHz": 20.2, "highest_NQR_line_MHz": 3.36}, "Ir": {"Vzz_1e21_V_per_m2": -8.33, "asymmetry": 0.0, "Vzz_axis": "along c (towards a neighbouring In)", "isotope": "191Ir", "quadrupole_coupling_size_MHz": 164, "highest_NQR_line_MHz": 82.1}, "Pd": {"Vzz_1e21_V_per_m2": 5.45, "asymmetry": 0.0, "isotope": "105Pd", "quadrupole_coupling_size_MHz": 87.0, "highest_NQR_line_MHz": 26.1}, "In1": {"Vzz_1e21_V_per_m2": -0.11, "asymmetry": 0.0, "isotope": "115In", "quadrupole_coupling_size_MHz": 2.1, "highest_NQR_line_MHz": 0.35}, "In2": {"Vzz_1e21_V_per_m2": -11.9, "asymmetry": 0.0, "isotope": "115In", "quadrupole_coupling_size_MHz": 222, "highest_NQR_line_MHz": 37.0}}}, "structure": {"origin_choice": 2, "cell": {"a": 4.579, "c": 10.936}, "sites": [["Sr", "2c", 0.25, 0.25, 0.249], ["Ir", "2c", 0.25, 0.25, 0.6336], ["Pd", "2a", 0.75, 0.25, 0], ["In", "2b", 0.75, 0.25, 0.5], ["In", "2c", 0.25, 0.25, 0.8739]], "relaxed_in": "r²SCAN", "starting_structure": "a calculated one from the Open Quantum Materials Database"}, "ground_state": {"method": "r²SCAN", "program": "our DFT code", "energy_above_hull_meV_per_atom": 39, "magnetic_order": "none"}, "notes_on_the_results": {"notes": ["By Löwdin's projections in our DFT code, Ir's d orbitals hold 8.30 electrons, and dxy + dx²−y² − (dxz + dyz)/2 − dz² is +0.07, with z along the axis of Vzz. These counts move charge from anions to cations, so they compare only between sites with like neighbours, and to about 0.03 electron. A positive imbalance makes Vzz more positive, but uneven p orbitals, which aren't counted, often outweigh it.", "The gradient at Pd is what is left of large parts that cancel. In our repeats of gradients over 0.3 × 10²¹ V/m² that passed our other checks, our DFT code's and VASP's sizes differed by over a quarter at 3 of 36 sites of Pd.", "The gradient at Ir is less sure than the known error says.", "At Sr, Pd, In1 and In2, a coarser mesh of k-points may change the gradient by up to a quarter, or by 0.04 × 10²¹ V/m² where it is small."]}, "run_times": {"this_property": ["Our DFT code, r²SCAN single point with electric field gradients (10 atoms, 1,690 k-points): 2.2 min on 4 vCPUs (Intel Xeon).", "Our DFT code, r²SCAN single point with electric field gradients on a coarser k-mesh as a check (10 atoms, 784 k-points): 46 s on 4 vCPUs (Intel Xeon).", "Our DFT code, r²SCAN single point (10 atoms, 384 k-points): 19 s on 4 vCPUs (AMD EPYC).", "Together these used 13 vCPU-minutes."]}}